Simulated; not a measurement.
{"formula": "CuNb2O6", "space_group": "Pbcn", "property": "core-level shift in X-ray photoemission", "of": {"line": "Nb 3d", "reference": "niobium, in space group 229"}, "method": {"name": "r²SCAN without spin–orbit coupling, with a core electron taken out of one atom in a supercell of 144 atoms, and the valence electrons relaxed (ΔSCF). Our own script subtracts the reference crystal's result", "program": "VASP 6.6.1, with our DFT code and pydefect 0.10.1 for a charged supercell's images", "known_error": "Our only tests on magnets were ten lines of Fe, Co, Ni, NiO, Co₃Sn₂S₂, CuBi₂O₄ and VN (to which r²SCAN gives moments), of which divalent Cu's lay 1.5 eV below the measured one, and the others from 0.7 below to 0.4 above, while in ionic oxides without moments most lines were about 1 eV too high."}, "notes": ["The hole leaves the supercell charged. The screening part includes a correction of +0.28 eV for its periodic images, with the electrons' permittivity of 6.0 to 6.1 that our DFT code gives in PBEsol+U.", "Counted from the valence band's top, as the known error's measurements of such crystals are too, a shift tells as much of that top as of the atom's charge. Counted from the Fermi level, as most spectra are, the line would lie higher by up to that top's real distance from the conduction band. The top is r²SCAN's, whose error differs between kinds of state, so a small shift between two crystals with unlike tops may be the functional's.", "A positive shift is a higher binding energy than the reference's. The initial-state part is from the level's depth in the ground state, and the screening part is positive where the hole is screened less well than in the reference. Satellites, vibrations and surfaces are left out.", "The level's depth is from the crystal's own cell, and the screening part from two runs of the supercell with the same settings, with the hole and without. There the hole's atom is a species of its own, and the others may have softer PAW files.", "The reference was calculated at its measured structure.", "The remaining notes are on the crystal's structure and ground state.", "r²SCAN can choose the wrong magnetic order, or give one to a crystal that really has none."], "caution": "The crystal's structure or ground state is in some doubt; see the notes after the results.", "structure": {"cell": {"a": 14.132, "b": 5.605, "c": 5.138}, "sites": [["Cu", "4c", 0, 0.1693, 0.25], ["Nb", "8d", 0.1594, 0.3152, 0.7106], ["O", "8d", 0.0843, 0.0901, 0.8448], ["O", "8d", 0.0919, 0.399, 0.3917], ["O", "8d", 0.2408, 0.3688, 0.0366]], "relaxed_in": "r²SCAN", "starting_structure": "a measured one from the Crystallography Open Database"}, "values": {"binding_energy_from_the_valence_band_top_eV": 205.07, "binding_energy_shift_eV": 2.77, "initial_state_part_eV": 1.23, "screening_part_eV": 1.54, "counted_from": "the valence band's top", "reference_counted_from": "the Fermi level"}, "ground_state": {"method": "r²SCAN", "program": "our DFT code", "energy_above_hull_meV_per_atom": 6, "magnetic_order": "antiferromagnetic"}, "notes_on_the_results": {"notes": ["The spins were started in the crystal's antiferromagnetic order. The reference, niobium, is calculated with no moments allowed, so any shift includes what the moments themselves do.", "The remaining notes are on the crystal's structure and ground state.", "Without a U, the gap in r²SCAN of a compound with moments on an open d shell can be several times too narrow."]}, "run_times": {"this_property": ["Our DFT code, PBEsol+U DFPT permittivity and Born charges with their ground state (36 atoms, 50 k-points, 72-point k-mesh for the field's response in a reduced basis, spin-polarised): 13 min on 16 vCPUs (AMD EPYC).", "pydefect, image-charge correction: 2 s on 4 vCPUs (AMD EPYC).", "Its runs, timed or not, include those on its reference."]}}